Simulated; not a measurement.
{"property": "capture of carriers at a defect's level", "host": "silicon", "formula": "Si", "space_group": "Fd-3m", "defect": "a vacancy of Si next to an interstitial F", "symbol": "v_Si–F_i", "level": "(+1/0)", "series": ["Capture at the levels of v_Si–F_i in silicon", "Capture at the (+1/0) level of v_Si in silicon, alone and with a neighbouring defect", "Capture at the (+1/0) level of F_i in silicon, alone and with a neighbouring defect"], "method": "Every value is calculated by DFT, and not measured, in our plane-wave PAW DFT code. Each is under its method's name: the screened hybrid HSE06; DD-r²SCAN, which is r²SCAN with a share of 1/ε∞ = 0.089 of unscreened exact exchange; the middle-range hybrid HISS; or plain r²SCAN, whose gap is too narrow. The cell has 216 sites, on r²SCAN's lattice, with a shifted 2×2×2 k-mesh and smooth cutoffs centred on 510 eV (HSE06 and HISS) and 570 eV (DD-r²SCAN and r²SCAN). Each charge's start came from a search of many sites, shapes and spins in r²SCAN and HSE06, on an earlier build. HSE06 relaxed those starts. To find two states that a downhill path joins, one charge's structure is then given the other charge and relaxed. Each method relaxed both states at those spins, and followed each along the line through the minima, with closed shells kept unpolarised. Lower electronic states were searched for at both minima's structures, and not at the other points. The points take a looser SCF tolerance than the default, which moved a test's energy by under 0.2 meV. Where the carrier leaves its orbital on the defect, the difference of the two curves is extended as a straight line. Levels have Kumagai and Oba's correction (Phys. Rev. B 89, 195205), and count from that method's own band edges. Cross-sections follow Alkauskas, Yan and Van de Walle (Phys. Rev. B 90, 075202), on each method's anharmonic curves. All take HSE06's electron–phonon coupling with the bands within 26 meV of the edge, uncorrected for the cell's charge, and a point charge's Sommerfeld factor at HSE06's harmonic mean mass. That analysis is by our own code. There is no spin–orbit coupling, dispersion term, vibrational entropy or narrowing of the gap by vibrations.", "lab_check": {"result": "This kind missed most of the marks that were set before it was compared with measurements. Only its levels passed. The figures are HSE06's, mostly for Si, Ge and GaN, and no gate oxide or silicon nitride was checked.", "levels": "Passed in HSE06 and DD-r²SCAN, and missed in the other two. 55 of 57 were found, and missed by 0.13 eV on average (10% of the gap), and by up to 0.67. DD-r²SCAN's missed by 0.13, HISS's by 0.18 and r²SCAN's by 0.28. Differences within a host missed by 0.14 eV, which is 90% of their mean size, though those over 0.2 eV had the right sign in 93% of pairs. The only three in oxides (Ga₂O₃ and ZnO) were all about 0.4 eV too shallow (34 to 71% of their depth). HSE06's gaps of GaN and AlN are 8% too narrow, and the other hybrids' 5 to 16% too wide. Oxides' gaps may be further off.", "relaxation_energies": "Missed. 20 were too large by 0.17 eV on average (53% of the measured mean), as an offset and not a factor, and the other hybrids' were larger still. In GaN about 0.07 eV of that comes from how the measured ones are defined. Changes within a host were good to 28%, and those over 0.1 eV had the right sign in 96% of pairs. Ten phonon energies were 37% too low, largely as they leave out the ions beyond the cell.", "light": "Missed. All 16 energies were too low, by 0.45 eV on average (17%; DD-r²SCAN's missed by 12% and HISS's by 11%) and by up to 1.3 in ZnO, though changes over 0.2 eV within a host all had the right sign. Ten widths in GaN were within 11% on average, but their order was unreliable.", "cross_sections": "Missed badly. 30 of 44 got a value. The 16 that release under three times their relaxation energy were off by a median factor of 10, and by up to 10⁵. The other 14 were off by a median factor of about 6,000, and by up to 10¹⁰ or more, nearly all too low, as were all 7 at attractive centres.", "barriers": "Missed. The cross-sections' own had a value for only 11, which missed by 0.02 eV on average, or as much as their size. Of the 16 classical barriers on the curves, 8 were under 0.1 eV, and the rest were 0.12 to 2.3 eV. So a high barrier or a small cross-section here doesn't show that the real capture is slow."}, "known_error": "A random sample, of 69 levels of 25 defects, was repeated in HSE06 in a cell about twice as large, at one k-point. In gaps over 2 eV the levels moved by 0.3% of the gap on average, the relaxation energies by 1.5% of their mean and the barriers by 5% of theirs. In narrower gaps those were 1.3%, 7% and 27%, the last mostly in a few cases. Cross-sections typically moved under twofold, but at worst by over 10⁵ (in Ge). By the later, fuller set of those repeats, about one in nine distances between the minima, and one in seven Huang–Rhys factors, moved by 10% or more. Searching 26 crossings in all coordinates changed their barriers by about 20% of their mean, and lowered 5 by over 0.1 eV. In a small cell, VASP's HSE06 repeated 172 sums of the two relaxation energies to 0.3% of their mean in the wider gaps, and to 0.5% in the narrower. In one more it ended in another electronic state, and was 55% higher. A barrier that rests on an extended curve is rough. Searching 61 defects again, with three times the random moves, found a lower state at 7 of their 183 stable charges (4%).", "definitions": "Q is the mass-weighted distance along the straight line from the higher charge's minimum (x = 0) to the lower's (x = 1). A charge's relaxation energy is its energy at the other's structure above its own minimum. Its phonon energy is from the cell's curvature along Q about that minimum, and its Huang–Rhys factor counts the phonons in its relaxation. A barrier on the curves is the least classical energy at which the two states meet, with the carrier at its band's edge. Tunnelling or a crossing off the line can make a real activation energy far lower, and a repulsive centre's field adds to it. Marcus's is (released − λ)²/4λ, for the mean relaxation energy λ, where the two are within twofold. A capture is inverted if it releases more than the final charge's relaxation energy. Light's energies are vertical ones, between the level and that band's edge. They're given where they lie in the gap and both charges keep the carrier on the defect, and don't show that it glows. A width is at half height, for a Gaussian. It takes one vibration along the line for all those in the cell, and so is narrower than they would give wherever soft and stiff ones both take part. A cross-section is for direct capture by many phonons alone, into one final structure, and is the coefficient over √(3kT/m), with the density-of-states mass. It leaves out capture through excited or hydrogen-like states, other vibrations, Auger capture and light, so a real one can be far larger. The carrier is taken to be in its band, though many oxides trap holes by themselves. A host's atom between the sites, with an empty site beside it, has sometimes just swung aside by about 1 Å, with its bonds whole. A small v is a vacancy.", "notes_with_values_in_HSE06_unless_they_name_another_method": ["Some of these results are doubtful; see the notes after them."], "band_gap_eV": {"HSE06": 1.14, "DD-r²SCAN": 1.15, "HISS": 1.42, "r²SCAN": 0.77}, "level_above_valence_band_eV": {"HSE06": 0.37, "DD-r²SCAN": 0.33, "HISS": 0.59, "r²SCAN": 0.2}, "distance_between_the_minima_u½Å": {"HSE06": 4.79, "DD-r²SCAN": 4.42, "HISS": 6.08, "r²SCAN": 4.2}, "longest_move_of_an_atom_Å": {"HSE06": 0.47, "DD-r²SCAN": 0.43, "HISS": 0.69, "r²SCAN": 0.41}, "states": [{"charge": 1, "net_spin_μB": 0, "structure_in_HSE06": "One F lies 0.94 Å from a 4-fold site of Si, with 1 Si at 1.64 Å.", "relaxation_energy_eV": {"HSE06": 0.19, "DD-r²SCAN": 0.18, "HISS": 0.31, "r²SCAN": 0.16}, "phonon_energy_meV": {"HSE06": 12, "DD-r²SCAN": 12, "HISS": 16, "r²SCAN": 12}, "Huang_Rhys_factor": {"HSE06": 15.0, "DD-r²SCAN": 14.0, "HISS": 19.0, "r²SCAN": 13.0}}, {"charge": 0, "net_spin_μB": 1, "structure_in_HSE06": "One F lies between the sites, with 1 Si at 1.63 Å. A 4-fold site of Si is empty, 1.07 Å from the F.", "phonon_energy_meV": {"HSE06": 13, "DD-r²SCAN": 11, "HISS": 12, "r²SCAN": 10}, "Huang_Rhys_factor": {"HSE06": 7.7, "DD-r²SCAN": 1.2, "HISS": 0.59, "r²SCAN": 5.0}}], "electron_capture": {"reaction": "v_Si–F_i(+1) + e⁻ → v_Si–F_i(0)", "centre": "attractive", "energy_released_eV": {"HSE06": 0.77, "DD-r²SCAN": 0.82, "HISS": 0.83, "r²SCAN": 0.57}, "barrier_rests_on_an_extended_curve_in": "HSE06, DD-r²SCAN and r²SCAN", "barrier_on_the_curves_eV": {"HSE06": "1.0 to 1.7, by where the extension begins", "DD-r²SCAN": "1.5 to 2.4, by where the extension begins", "HISS": "not found, as the level stops moving", "r²SCAN": "0.7 to 1.1, by where the extension begins"}, "Marcus's_barrier_eV": {"HSE06": 0.71}, "emitted_light_eV": {"HSE06": 0.68, "DD-r²SCAN": 0.81, "HISS": 0.82, "r²SCAN": 0.52}, "its_width_at_0_K_eV": {"HISS": 0.07}, "absorbed_light_that_frees_the_carrier_eV": {"HSE06": 0.96, "DD-r²SCAN": 1.0, "HISS": 1.15, "r²SCAN": 0.74}, "no_cross_section": "The curves give none."}, "hole_capture": {"reaction": "v_Si–F_i(0) + h⁺ → v_Si–F_i(+1)", "centre": "neutral", "energy_released_eV": {"HSE06": 0.37, "DD-r²SCAN": 0.33, "HISS": 0.59, "r²SCAN": 0.2}, "barrier_on_the_curves_eV": {"HSE06": "not found, as the level stops moving", "DD-r²SCAN": "not found, as the level stops moving", "HISS": "not found, as the level stops moving", "r²SCAN": 0.0}, "Marcus's_barrier_eV": {"HSE06": 0.09}, "emitted_light_eV": {"HSE06": 0.18, "DD-r²SCAN": 0.15, "HISS": 0.28}, "its_width_at_0_K_eV": {"HSE06": 0.06, "DD-r²SCAN": 0.06, "HISS": 0.05}, "absorbed_light_that_frees_the_carrier_eV": {"HSE06": 0.46, "DD-r²SCAN": 0.34, "HISS": 0.6, "r²SCAN": 0.25}, "no_cross_section": "The curves give none."}, "agreement_between_methods": {"the_level_lies": {"in the gap's lower half": "HSE06, DD-r²SCAN, HISS and r²SCAN"}, "the_electron's_capture_is": {"inverted": "HSE06, DD-r²SCAN, HISS and r²SCAN"}, "the_hole's_capture_is": {"inverted": "HSE06, DD-r²SCAN, HISS and r²SCAN"}, "range_of_λ_among_the_hybrids_as_percent_of_its_mean": 48}, "atoms_in_HSE06": {"orbital_that_takes_the_carrier": "By Löwdin's projections at x = 0.5 and one k-point, which can make like atoms differ, it has 46% on Si4 (mostly p) and 8% on Si2 (mostly p), and 10% on the half of the atoms that is furthest from the defect.", "bonds_and_near_distances_that_change_most_Å_from_+1_to_0": ["Si5–Si2 2.351 → 2.492", "Si6–Si3 2.351 → 2.492", "Si5–Si7 2.383 → 2.434", "Si6–Si8 2.383 → 2.433", "Si7–Si9 2.369 → 2.401", "Si8–Si10 2.369 → 2.401"], "columns": "atom | place at x = 0, in Å from the defect's middle | move to x = 1, in Å | moments at x = 0 and 1, in μB", "nearest_atoms": ["F1 | 0.00 0.00 0.00 | -0.04 -0.04 0.26 | 0.00 0.03", "Si1 | 0.95 0.95 0.95 | 0.03 0.03 0.10 | 0.00 0.01", "Si2 | -1.98 0.80 -1.98 | 0.35 -0.31 -0.01 | 0.00 0.02", "Si3 | 0.80 -1.98 -1.98 | -0.31 0.35 -0.01 | 0.00 0.02", "Si4 | -1.98 -1.98 0.80 | -0.04 -0.04 0.09 | 0.00 0.49", "Si5 | -3.23 2.15 -0.52 | 0.18 -0.18 -0.07 | 0.00 0.00", "Si6 | 2.15 -3.24 -0.52 | -0.18 0.18 -0.07 | 0.00 0.00", "Si7 | -4.60 3.52 -1.90 | 0.10 -0.09 0.02 | 0.00 0.00", "Si8 | 3.52 -4.61 -1.90 | -0.09 0.10 0.02 | 0.00 0.00", "Si9 | -5.97 4.89 -0.54 | 0.05 -0.05 -0.01 | 0.00 0.00", "Si10 | 4.89 -5.98 -0.54 | -0.05 0.05 -0.01 | 0.00 0.00"]}, "curves_in_HSE06": {"columns": "x | Q in u½Å | the cell's energy in eV above its own minimum, of v_Si–F_i(+1) | of v_Si–F_i(0). Brackets mark a point that the curve leaves out, as one charge's electrons are changing their state there or before it, and a dash one that wasn't obtained.", "points": ["-1.83 | -8.75 | 2.604 | (2.861)", "-1.40 | -6.70 | 1.416 | (1.687)", "-0.98 | -4.71 | 0.630 | (0.876)", "-0.63 | -3.04 | 0.233 | (0.432)", "0.00 | 0.00 | 0.000 | (0.096)", "0.25 | 1.20 | 0.021 | (0.077)", "0.50 | 2.39 | 0.069 | 0.074", "0.75 | 3.59 | 0.124 | 0.023", "1.00 | 4.79 | 0.185 | 0.000", "1.63 | 7.83 | 0.753 | 0.458", "1.70 | 8.13 | 0.909 | 0.610", "1.92 | 9.19 | 1.788 | 1.481", "2.09 | 9.99 | 3.027 | 2.718"]}, "host_crystal": {"primitive_cell_Å": ["0.0000 2.7221 -2.7221", "-2.7221 -2.7221 0.0000", "0.0000 2.7221 2.7221"], "supercell_matrix": [[-3, -6, -3], [-3, 0, 3], [-3, 0, -3]], "nearest_image_Å": 16.3, "means_over_directions_in_HSE06": {"optical_permittivity": 11.22, "static_permittivity": 11.2}, "masses_of_one_band_and_valley_in_HSE06": {"electron": {"density_of_states": 0.32, "harmonic_mean": 0.26}, "hole": {"density_of_states": 0.57, "harmonic_mean": 0.22}}}, "notes_on_the_results": {"notes_with_values_in_HSE06_unless_they_name_another_method": ["In HSE06, DD-r²SCAN and HISS the level stops moving along the line before it reaches the valence band. An excited state, which an extended curve may follow, or other motions could still take it there, so this doesn't show that holes are captured slowly.", "In HSE06, DD-r²SCAN and r²SCAN the carrier changes its orbital on the defect between the minima. The curves keep to one orbital, so barriers beyond that change are less sure.", "In HISS an atom ended over 0.25 Å from its start, so the values are for another structure than HSE06's.", "In HISS the level stops moving along the line before it reaches the conduction band. An excited state, which an extended curve may follow, or other motions could still take it there, so this doesn't show that electrons are captured slowly.", "In HISS an atom moves by over 0.6 Å, so one straight vibration describes the change only roughly."]}, "run_times": ["HSE06 relaxation and search for lower electronic states in our DFT code, 3 runs (216 atoms): 56 to 58 s each on one H200.", "HSE06 in our DFT code: both charges' relaxations, the points of both curves, and the searches for lower electronic states (216 atoms): 555 s on one H200.", "HSE06 relaxation of the perfect supercell, and band edges in the primitive cell, in our DFT code (216 atoms): 22 s on one H200.", "HSE06 electron–phonon couplings with the band edges in our DFT code (216 atoms): 500 s on one H200.", "DD-r²SCAN in our DFT code: both charges' relaxations, the points of both curves, and the searches for lower electronic states (216 atoms): 2,097 s on one H200.", "DD-r²SCAN relaxation of the perfect supercell, and band edges in the primitive cell, in our DFT code (216 atoms): 26 s on one H200.", "HISS in our DFT code: both charges' relaxations, the points of both curves, and the searches for lower electronic states (216 atoms): 1,124 s on one H200.", "HISS relaxation of the perfect supercell, and band edges in the primitive cell, in our DFT code (216 atoms): 36 s on one H200.", "r²SCAN in our DFT code: both charges' relaxations, the points of both curves, and the searches for lower electronic states (216 atoms): 2,913 s on 32 vCPUs (AMD EPYC).", "r²SCAN relaxation of the perfect supercell, and band edges in the primitive cell, in our DFT code (216 atoms): 57 s on 32 vCPUs (AMD EPYC)."]}